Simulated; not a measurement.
{"formula": "Ho3GaO6", "space_group": "Cmc2_1", "property": "surface energy and band edges", "of": {"face": "(0 1 0)", "terminations": ["2 O, with O at 0.24 Å and 3 Ho at 0.96 Å beneath it as cut", "2 O, with O at 0.24 Å and 3 Ho at 0.96 Å beneath it as cut"]}, "method": {"name": "r²SCAN on a slab", "program": "our DFT code"}, "notes": ["The cut breaks 25.5 Ho–O (2.22 to 2.50 Å) bonds per nm², for the two new faces together.", "The slab's two sides end in the same planes, but their atoms may lie differently, so its energy and stress are their means, and any pair of numbers has one for each.", "The slab is bare and stoichiometric. A learned potential (PET-OMat) chose its cut and starting positions, from which r²SCAN relaxed it.", "The remaining notes are on the crystal's structure and ground state.", "Ho is calculated as trivalent, with its 4f electrons held in the core, so their moment and levels are left out. Its PAW file is pslibrary's, regenerated with an added f projector that was set by agreement with VASP.", "The gap in r²SCAN is usually too narrow, but the 4f levels that are left out, above all Pr's and Tb's, can really lie inside a wide gap, and make the real one narrower still."], "caution": "Some of these results are doubtful; see the notes after them.", "structure": {"cell": {"a": 8.776, "b": 10.999, "c": 5.372}, "sites": [["Ho", "4a", 0, 0.102, 0], ["Ho", "8b", 0.1929, 0.3949, 0.0484], ["Ga", "4a", 0, 0.3067, 0.5787], ["O", "4a", 0, 0.284, 0.2409], ["O", "4a", 0, 0.4614, 0.7228], ["O", "8b", 0.1585, 0.236, 0.7585], ["O", "8b", 0.1604, 0.0169, 0.2749]], "relaxed_in": "r²SCAN", "starting_structure": "a measured one from the Crystallography Open Database", "slab": {"atoms": 80, "thickness_A": 11.0, "surface_cell": {"a": 8.78, "b": 10.74, "gamma": 90.0}}}, "values": {"mean_surface_energy_J_per_m2": null, "ionisation_energy_eV": null, "electron_affinity_eV": null}, "ground_state": {"method": "r²SCAN", "program": "our DFT code", "energy_above_hull_meV_per_atom": 0, "magnetic_order_without_4f_moments": "none"}, "notes_on_the_results": {"notes": ["More than 3.5 Å below the face, neighbouring atoms move 0.8 Å against each other as the slab relaxes, so it may no longer be a piece of this crystal. So its figures are unreliable, and none is given as a value."], "on_the_method": {"known_error": "None applies, since it gives no value."}}, "run_times": {"this_property": ["The learned potential PET-OMat, first guess at the structure, which DFT may not use (20 atoms): 9 s on 4 vCPUs (AMD EPYC).", "The learned potential PET-OMat, screening and relaxations of candidate slabs, 3 runs (at most 128 atoms): from 2.9 min (1 face) to 9.5 min (13 faces) on 16 vCPUs, summing to 15 min.", "Our DFT code, r²SCAN relaxation in a fixed cell, 7 runs (cell with vacuum): from 21 s (40 atoms, 9 k-points, 5 steps) to 93 s (80 atoms, 4 k-points, 12 steps) on 16 vCPUs (AMD EPYC), summing to 4.7 min.", "Our DFT code, r²SCAN single point, 7 runs (cell with vacuum): from 15 s (60 atoms, 6 k-points) to 47 s (100 atoms, 8 k-points) on 16 vCPUs (AMD EPYC), summing to 3.4 min.", "Our DFT code, r²SCAN single point, 7 runs: from 21 s (20 atoms, 48 k-points) to 61 s (40 atoms, 12 k-points, cell with vacuum) on 4 vCPUs (AMD EPYC), summing to 4.3 min.", "Our DFT code, r²SCAN single point with band energies, 3 runs (cell with vacuum): from 54 s (60 atoms, 12 k-points, bands at 22 k-points) to 2.2 min (100 atoms, 8 k-points, bands at 18 k-points) on 16 vCPUs (AMD EPYC), summing to 4.2 min.", "Our DFT code, r²SCAN single point with band energies (20 atoms, 36 k-points, bands at 1 k-point): 17 s on 4 vCPUs (AMD EPYC).", "Our DFT code, HSE06 single point with band energies (20 atoms, 36 k-points, bands at 1 k-point): 87 s on 16 vCPUs (AMD EPYC).", "Our DFT code, HSE06 single point, 3 runs (6 k-points, cell with vacuum): from 5.7 min (40 atoms) to 27 min (60 atoms) on 16 vCPUs (AMD EPYC), summing to 40 min.", "Together these used 19 vCPU-hours.", "These runs were for 4 cuts of its faces together."]}}